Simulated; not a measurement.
{"formula": "Sc6WTe2", "space_group": "P-62m", "property": "plasma frequency and Fermi velocity", "method": {"name": "r²SCAN", "program": "The DFT code and BoltzTraP2 26.3.1", "known_error": "In our tests on 28 metals, its plasma frequencies missed the measured ones by 13% in the median and were mostly too high, most of all in the magnets Fe and FeSn, at 1.7 and 2.6 times the measured."}, "notes": ["BoltzTraP2 interpolated the bands from 108 irreducible k-points. The sums over the Fermi surface are at 300 K, without spin–orbit coupling. The plasma frequency is Drude's, unscreened. All electrons are taken to have one mean free path λ, which isn't calculated. Correlations that make electrons heavier are left out."], "structure": {"cell": {"a": 7.663, "c": 4.063}, "sites": [["Sc", "3f", 0.3877, 0, 0], ["Sc", "3g", 0.7655, 0, 0.5], ["W", "1a", 0, 0, 0], ["Te", "2d", "1/3", "2/3", 0.5]], "relaxed_in": "r²SCAN", "starting_structure": "a calculated one from the Alexandria database"}, "values": {"plasma_frequency_eV": 1.97, "rms_fermi_velocity_1e5_m_per_s": 2.03, "resistivity_times_mean_free_path_1e-16_ohm_m2": 28.2, "lowest_plasma_frequency_eV": 1.85, "highest_plasma_frequency_eV": 2.17, "resistivity_times_mean_free_path_along_best_axis_1e-16_ohm_m2": 22.7, "resistivity_times_mean_free_path_along_worst_axis_1e-16_ohm_m2": 32.0}, "ground_state": {"method": "r²SCAN", "program": "dft", "energy_above_hull_meV_per_atom": 30, "magnetic_order": "none"}, "notes_on_the_results": {"notes": ["The plasma frequency is 1.85 eV in the ab plane and 2.17 along c, with a root mean square of 1.97. On their own k-mesh, these sums have 0.82 states per eV and atom at the Fermi level.", "The resistivity times λ is 32.0 × 10⁻¹⁶ Ω m² in the ab plane and 22.7 along c, with a harmonic mean of 28.2."]}, "run_times": {"this_property": ["r²SCAN single point with band energies (9 atoms, 250 k-points, bands at 49 k-points): 29 s on 4 vCPUs (AMD EPYC).", "r²SCAN single point with band energies, 2 runs (9 atoms, 250 k-points): 14 s (bands at 108 k-points) and 22 s (bands at 320 k-points) on 16 vCPUs (AMD EPYC).", "BoltzTraP2, band interpolation and Boltzmann transport, 2 runs (9 atoms, 4 bands): 2 s (49 irreducible k-points) and 3 s (108 irreducible k-points) on 4 vCPUs (AMD EPYC).", "Together these used 12 vCPU-minutes."]}}